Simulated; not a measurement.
{"material": "amorphous Al₀.₅Si₀.₅O₁.₅N₀.₁₇ on GaN", "family": "amorphous insulators on GaN and silicon carbide", "design": {"channel": "GaN", "host": "Al", "guest": "Si", "share": 0.5, "nitrogen": 0.1}, "what": "one cell of amorphous Al₀.₅Si₀.₅O₁.₅N₀.₁₇", "formula": "Al23N7O70Si23", "method": "Quenched from the melt with the learned potential PET-MAD, which also gave the vibrations, and relaxed with its cell in r²SCAN (our DFT code). The gap with vibrations is from one snapshot, so its difference from the gap at rest is noisy. A gap is at Γ. It passes over one filled level for every 20 anions, and up to as many empty ones that are spread over fewer than ten atoms. The optical permittivity is from r²SCAN in VASP.", "check_against_measurements": {"summary": "Barriers for holes were compared with 18 photoemission values from three groups, mostly of simple oxides on GaN. A change of insulator within one group's values was 0.63 eV off, against 1.03 eV for predicting no change, but among the metal oxides alone it was hardly better than predicting no change. Barriers for electrons failed the same check (1.6 eV off, no better than no change), and oxynitrides, the interface's own dipole and the other properties are unchecked.", "properties": {"barrier for holes": {"bar": "missed, with an error in a change of 0.63 eV, where 0.5 was allowed and predicting no change gives 1.03", "least_change_taken_as_resolved": "0.65 eV"}}, "failed": {"barrier for electrons": "an error in a change of 1.63 eV, against a bar of 0.50 and 1.60 for predicting no change"}}, "known_limit": "Against 12 measured cases on GaN and SiC, ten of this method's conduction edges were within about 0.8 eV, as often high as low. MgO's was about 3 eV too low, and that of an oxide of Al and Ti 1.5 eV too high. So a change in the barrier for electrons between insulators was no better than predicting none.", "caveats": ["By our own rule, a cell is partly crystallised if its cations' strongest Bragg peak is over half a perfect crystal's. Glassy ones have 0.15 to 0.4 of it, and some lie between.", "The hybrid's gaps of these glasses can miss those of real films by about 2 eV either way. Silica's is 9.9 eV against a measured 8.9 (Afanas'ev and Stesmans, 2000), and MgO's barriers on GaN are 2.3 eV for holes and 0.1 for electrons, against a measured 1.2 and 2.8 (Supardan and colleagues, 2019)."], "quench_ps": 13.8, "partly_crystallised": false, "density_g_cm3": 2.606, "optical_permittivity_zz": 2.525, "gap_ev": {"r2scan": 4.547, "hse06": 5.588, "dielectric_dependent_pbe0": 7.783, "dielectric_dependent_pbe0_with_vibrations": 7.595}, "cations": {"Al": {"anions_around": 4.174, "median_bond_angstrom": 1.804}, "Si": {"anions_around": 4.0, "median_bond_angstrom": 1.627}}, "largest_force_left_ev_angstrom": 0.043, "structure_from_learned_potential": {"lattice_angstrom": [[11.728, 0.0, 0.0], [0.0, 11.728, 0.0], [0.0, 0.0, 11.728]], "sites_fractional": [["Al", 0.3919, 0.7537, 0.3458], ["O", 0.616, 0.2991, 0.5883], ["O", 0.0689, 0.8416, 0.4213], ["O", 0.5054, 0.1847, 0.1275], ["Si", 0.0253, 0.4079, 0.0209], ["Al", 0.0851, 0.7793, 0.2901], ["O", 0.893, 0.9704, 0.1524], ["Si", 0.5427, 0.4082, 0.6211], ["Si", 0.1795, 0.3435, 0.4897], ["Si", 0.7243, 0.961, 0.5596], ["Si", 0.2453, 0.9424, 0.2509], ["O", 0.7529, 0.0765, 0.6272], ["O", 0.8912, 0.3707, 0.9981], ["O", 0.0897, 0.3659, 0.3913], ["O", 0.0398, 0.0312, 0.5823], ["Al", 0.4165, 0.3319, 0.8283], ["Si", 0.6254, 0.9936, 0.9429], ["O", 0.9976, 0.2948, 0.7911], ["Al", 0.5259, 0.5521, 0.1872], ["Si", 0.1127, 0.9845, 0.6884], ["N", 0.7793, 0.5251, 0.8806], ["Si", 0.7513, 0.3078, 0.3456], ["O", 0.3341, 0.9876, 0.1608], ["O", 0.7101, 0.0564, 0.2415], ["O", 0.0766, 0.6646, 0.1925], ["O", 0.3081, 0.4761, 0.3223], ["O", 0.2891, 0.1167, 0.9761], ["O", 0.604, 0.4818, 0.719], ["O", 0.7073, 0.9279, 0.036], ["O", 0.6444, 0.2745, 0.2608], ["O", 0.2736, 0.2498, 0.4618], ["O", 0.5042, 0.6353, 0.3152], ["O", 0.2521, 0.4595, 0.5366], ["Si", 0.0141, 0.7608, 0.7781], ["O", 0.9264, 0.5206, 0.2888], ["O", 0.9163, 0.7398, 0.2915], ["O", 0.0357, 0.8932, 0.7556], ["N", 0.4442, 0.8339, 0.6714], ["O", 0.5042, 0.48, 0.4981], ["Al", 0.4039, 0.0781, 0.0655], ["Si", 0.4268, 0.71, 0.602], ["O", 0.4067, 0.0267, 0.551], ["O", 0.1051, 0.3171, 0.6056], ["Si", 0.7562, 0.9412, 0.1598], ["Al", 0.9919, 0.384, 0.2864], ["Al", 0.3589, 0.5236, 0.4496], ["O", 0.2837, 0.2497, 0.8095], ["Al", 0.5802, 0.3321, 0.1297], ["Al", 0.7429, 0.2197, 0.596], ["Si", 0.3546, 0.5305, 0.0113], ["O", 0.6985, 0.8494, 0.6277], ["O", 0.6513, 0.4815, 0.1464], ["O", 0.7326, 0.6576, 0.4024], ["O", 0.554, 0.6869, 0.5549], ["O", 0.4162, 0.383, 0.6824], ["Al", 0.297, 0.4859, 0.6812], ["O", 0.8759, 0.2866, 0.589], ["O", 0.6217, 0.691, 0.8031], ["Si", 0.9028, 0.5841, 0.6338], ["Al", 0.9907, 0.9552, 0.4655], ["O", 0.3722, 0.0378, 0.7734], ["O", 0.2659, 0.6131, 0.9496], ["O", 0.2303, 0.925, 0.6449], ["O", 0.2757, 0.4544, 0.1004], ["Al", 0.5977, 0.8213, 0.7344], ["Al", 0.3063, 0.1662, 0.3437], ["O", 0.9378, 0.4653, 0.7065], ["Al", 0.1476, 0.3227, 0.8266], ["Al", 0.8077, 0.0654, 0.3665], ["N", 0.2778, 0.2564, 0.2159], ["O", 0.1308, 0.6938, 0.8075], ["O", 0.2372, 0.0348, 0.3512], ["O", 0.105, 0.9227, 0.2088], ["Si", 0.9793, 0.3356, 0.6576], ["O", 0.6881, 0.1184, 0.9368], ["Si", 0.2763, 0.1105, 0.8395], ["O", 0.7283, 0.4313, 0.4023], ["Si", 0.6902, 0.5788, 0.7726], ["Al", 0.5938, 0.6065, 0.4415], ["N", 0.0387, 0.5298, 0.9473], ["Si", 0.4847, 0.9966, 0.4428], ["O", 0.7574, 0.2888, 0.8018], ["O", 0.5021, 0.9966, 0.9993], ["O", 0.4658, 0.4066, 0.1989], ["Al", 0.8631, 0.3891, 0.8426], ["O", 0.6673, 0.3324, 0.0049], ["Al", 0.1554, 0.2453, 0.1175], ["Al", 0.8296, 0.5416, 0.4018], ["O", 0.1194, 0.3066, 0.9766], ["Al", 0.9019, 0.6198, 0.9471], ["N", 0.1952, 0.4632, 0.7887], ["Al", 0.7605, 0.4766, 0.0387], ["O", 0.7528, 0.1939, 0.4298], ["O", 0.416, 0.4372, 0.9302], ["O", 0.059, 0.3747, 0.1539], ["O", 0.6214, 0.9334, 0.824], ["Si", 0.6609, 0.2446, 0.892], ["O", 0.9716, 0.6978, 0.6615], ["O", 0.1514, 0.0803, 0.7855], ["Si", 0.1573, 0.5749, 0.8727], ["O", 0.457, 0.88, 0.3779], ["O", 0.4441, 0.6079, 0.0814], ["O", 0.3526, 0.6786, 0.4731], ["O", 0.7702, 0.6007, 0.6593], ["Si", 0.3252, 0.393, 0.2138], ["O", 0.8702, 0.3002, 0.2804], ["O", 0.7194, 0.8404, 0.2425], ["O", 0.9222, 0.7456, 0.8772], ["Al", 0.5778, 0.1379, 0.2499], ["O", 0.3696, 0.6109, 0.6746], ["O", 0.5329, 0.2466, 0.8435], ["Al", 0.7941, 0.7952, 0.3612], ["O", 0.6188, 0.0001, 0.4708], ["O", 0.9282, 0.5466, 0.5069], ["O", 0.0642, 0.1322, 0.1448], ["Si", 0.3648, 0.952, 0.6629], ["O", 0.9626, 0.058, 0.3381], ["Si", 0.0068, 0.0273, 0.2061], ["Si", 0.9417, 0.6326, 0.1994], ["N", 0.8558, 0.5992, 0.0924], ["O", 0.2606, 0.8043, 0.2826], ["N", 0.8265, 0.9303, 0.4523], ["O", 0.466, 0.1076, 0.3508]]}, "structure_after_r2scan": {"lattice_angstrom": [[11.476, 0.109, -0.083], [0.109, 11.519, -0.342], [-0.083, -0.342, 11.986]], "sites_fractional": [["Al", 0.3969, 0.7465, 0.3522], ["O", 0.6067, 0.2836, 0.5901], ["O", 0.0802, 0.8378, 0.4174], ["O", 0.514, 0.1743, 0.1339], ["Si", 0.0265, 0.4049, 0.0252], ["Al", 0.0899, 0.7731, 0.2863], ["O", 0.8896, 0.9625, 0.1498], ["Si", 0.5349, 0.4005, 0.617], ["Si", 0.1717, 0.3412, 0.4866], ["Si", 0.7298, 0.9677, 0.5585], ["Si", 0.2504, 0.9321, 0.2439], ["O", 0.7658, 0.0822, 0.6322], ["O", 0.8889, 0.3645, 0.9993], ["O", 0.0771, 0.3688, 0.3939], ["O", 0.0304, 0.0203, 0.5939], ["Al", 0.4117, 0.3458, 0.8282], ["Si", 0.6185, 0.9888, 0.9412], ["O", 0.9936, 0.3196, 0.7847], ["Al", 0.528, 0.5496, 0.1919], ["Si", 0.1077, 0.9844, 0.699], ["N", 0.7827, 0.5136, 0.8727], ["Si", 0.7494, 0.3146, 0.3574], ["O", 0.3367, 0.9772, 0.1545], ["O", 0.7119, 0.0589, 0.2488], ["O", 0.0769, 0.6534, 0.1899], ["O", 0.3009, 0.4689, 0.3189], ["O", 0.2749, 0.1204, 0.9857], ["O", 0.6083, 0.4768, 0.7089], ["O", 0.6888, 0.9291, 0.0439], ["O", 0.6379, 0.2815, 0.2743], ["O", 0.2725, 0.2517, 0.4498], ["O", 0.506, 0.6238, 0.3242], ["O", 0.2421, 0.4612, 0.5364], ["Si", 0.0106, 0.7694, 0.7889], ["O", 0.9171, 0.5225, 0.2779], ["O", 0.9143, 0.7459, 0.2845], ["O", 0.0424, 0.904, 0.7836], ["N", 0.4517, 0.8352, 0.6646], ["O", 0.4945, 0.4638, 0.497], ["Al", 0.4019, 0.076, 0.0709], ["Si", 0.4302, 0.7047, 0.5999], ["O", 0.3987, 0.0295, 0.5564], ["O", 0.1016, 0.3021, 0.5969], ["Si", 0.7498, 0.9396, 0.1619], ["Al", 0.9906, 0.3847, 0.2793], ["Al", 0.3509, 0.5163, 0.448], ["O", 0.2871, 0.2522, 0.8229], ["Al", 0.5872, 0.3254, 0.135], ["Al", 0.742, 0.2297, 0.6348], ["Si", 0.3551, 0.5383, 0.0202], ["O", 0.7058, 0.8529, 0.6182], ["O", 0.658, 0.4771, 0.1525], ["O", 0.7268, 0.6687, 0.3976], ["O", 0.56, 0.6677, 0.5591], ["O", 0.4105, 0.3835, 0.6832], ["Al", 0.291, 0.4906, 0.6787], ["O", 0.8595, 0.3211, 0.6111], ["O", 0.6359, 0.6911, 0.7914], ["Si", 0.9206, 0.6045, 0.6205], ["Al", 0.9953, 0.9498, 0.4664], ["O", 0.3715, 0.0376, 0.779], ["O", 0.2635, 0.6226, 0.9616], ["O", 0.2271, 0.9217, 0.6528], ["O", 0.2749, 0.4541, 0.0958], ["Al", 0.6091, 0.8188, 0.7227], ["Al", 0.3046, 0.1654, 0.3317], ["O", 0.998, 0.4985, 0.6699], ["Al", 0.147, 0.3267, 0.8313], ["Al", 0.8148, 0.0725, 0.3693], ["N", 0.2808, 0.2466, 0.2017], ["O", 0.1245, 0.689, 0.8125], ["O", 0.2378, 0.0323, 0.3412], ["O", 0.107, 0.9098, 0.204], ["Si", 0.9848, 0.3594, 0.6529], ["O", 0.6831, 0.1145, 0.9414], ["Si", 0.2756, 0.1141, 0.8461], ["O", 0.7227, 0.4495, 0.4116], ["Si", 0.7013, 0.5716, 0.7623], ["Al", 0.603, 0.5854, 0.4424], ["N", 0.0413, 0.523, 0.9494], ["Si", 0.4811, 0.0009, 0.45], ["O", 0.7489, 0.2687, 0.7993], ["O", 0.4855, 0.001, 0.9763], ["O", 0.4647, 0.4043, 0.1914], ["Al", 0.8566, 0.368, 0.8514], ["O", 0.663, 0.3302, 0.0034], ["Al", 0.1701, 0.211, 0.0896], ["Al", 0.8325, 0.5579, 0.3946], ["O", 0.1147, 0.2961, 0.9724], ["Al", 0.9014, 0.6154, 0.9434], ["N", 0.2087, 0.4616, 0.7966], ["Al", 0.7579, 0.4758, 0.0373], ["O", 0.7618, 0.2032, 0.4343], ["O", 0.4267, 0.45, 0.9354], ["O", 0.0585, 0.376, 0.1524], ["O", 0.6334, 0.9269, 0.8231], ["Si", 0.6502, 0.2364, 0.8931], ["O", 0.9663, 0.7297, 0.6635], ["O", 0.1474, 0.0941, 0.788], ["Si", 0.1584, 0.5753, 0.8802], ["O", 0.4593, 0.8778, 0.3849], ["O", 0.4421, 0.6167, 0.0981], ["O", 0.3522, 0.6754, 0.4739], ["O", 0.7884, 0.5846, 0.6563], ["Si", 0.321, 0.3887, 0.2052], ["O", 0.8637, 0.3069, 0.2835], ["O", 0.7103, 0.84, 0.2384], ["O", 0.9162, 0.744, 0.8804], ["Al", 0.5769, 0.1401, 0.2627], ["O", 0.3646, 0.6157, 0.6725], ["O", 0.5236, 0.2456, 0.8401], ["Al", 0.7876, 0.8009, 0.3554], ["O", 0.6171, 0.011, 0.4804], ["O", 0.9368, 0.5887, 0.4898], ["O", 0.0648, 0.1189, 0.1377], ["Si", 0.3647, 0.9526, 0.6636], ["O", 0.9694, 0.0552, 0.3351], ["Si", 0.0078, 0.0192, 0.2034], ["Si", 0.9374, 0.6322, 0.1936], ["N", 0.8514, 0.602, 0.0842], ["O", 0.269, 0.7949, 0.2777], ["N", 0.8287, 0.936, 0.4485], ["O", 0.4629, 0.1074, 0.3557]]}, "run_times": ["r²SCAN and HSE06 on the channel's crystal in our DFT code (4 atoms): 11 s on 16 vCPUs (Intel Xeon).", "melt, quench and vibrations of the glass with PET-MAD, 6 runs (123 atoms): 2,632 to 2,763 s each on 4 vCPUs (AMD EPYC).", "r²SCAN relaxation of the glass in our DFT code, 6 runs (123 atoms): 181 to 323 s each on 16 vCPUs (AMD EPYC, Intel Xeon).", "levels of the glass in our DFT code, once with HSE06 and twice with dielectric-dependent PBE0, 6 runs (123 atoms): 155 to 327 s each on 16 vCPUs (AMD EPYC).", "melt and quench of the insulator on the channel with PET-MAD, 10 runs (305 atoms): 1,427 to 2,231 s each on 16 vCPUs (AMD EPYC).", "r²SCAN relaxation of the stack in our DFT code, 10 runs (395 atoms): 402 to 655 s each on 16 vCPUs (AMD EPYC, Intel Xeon)."]}